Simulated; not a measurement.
{"formula": "Mg30FeAlO32", "space_group": "P4/mmm", "property": "orbital make-up of the electronic states", "method": {"name": "r²SCAN+U (U = 2.5 eV on Fe), with Löwdin's projections of the states", "program": "our DFT code", "known_error": "In our tests on eleven compounds of Cr to Ni, VASP's U, which acts on other orbitals than our DFT code's, gave the d states 1 to 9 points more of the valence edge, in one made the lowest empty state another band's, and moved the d states' centre up by up to 0.4 eV and the anion's p down by up to 0.6 in the five where those were compared, while another choice of orbitals often changes a share by 10 to 60% of itself."}, "notes": ["Our DFT code projects the states on free atoms' orbitals, made orthogonal by Löwdin's method, and our own script averages over energy, so counts and shares are approximate.", "A shell's centre is the mean energy of the middle 80% of its filled states, over all its element's atoms, and its marks are the means around their 10% and 90% points. Its count includes its share of the bonds, so a formally empty shell has one too.", "What a shell has below the lowest energy that is counted, as in the 2s bands of N, O and F, is left out, so its count can be short.", "Energies are from the valence-band top, and states are counted down to −12 eV. A shell may have gaps between its marks, so its centre is a mean and needn't be a level. Weight in a distant band can pull a mark far out, and the centre too.", "The U lowers the filled states of the shell that it acts on and raises the empty ones, so these figures depend on its size.", "The shares of the highest filled and the lowest empty state are means over any states that are degenerate with them. Those within 0.3 eV can differ, since a flatter band nearby can outweigh that state.", "The remaining notes are on the crystal's structure and ground state.", "In our tests on oxides, the gap in r²SCAN with a U missed measured ones by 0.5 eV on average, and was about as often too wide as too narrow.", "r²SCAN+U can choose the wrong magnetic order, or give one to a crystal that really has none."], "caution": "Some of these results are doubtful; see the notes after them.", "values": {"filled_shells": {"Fe 3d": {"electrons_per_atom": 6.9, "centre_eV": -1.5, "lower_mark_eV": -4.9, "upper_mark_eV": 0.0}, "Al 3p": {"electrons_per_atom": 0.7, "centre_eV": -7.76, "lower_mark_eV": -8.4, "upper_mark_eV": -6.0}, "O 2p": {"electrons_per_atom": 5.5, "centre_eV": -5.97, "lower_mark_eV": -8.0, "upper_mark_eV": -4.7}}, "shares_within_0.3_eV_of_the_valence_band_top_percent": {"Fe 3d": 91, "O 2p": 6, "the rest": 3}, "shares_within_0.3_eV_of_the_conduction_band_bottom_percent": {"O 2p": 3, "the rest": 96}, "shares_of_the_highest_filled_state_percent": {"Fe 3d": 91, "O 2p": 6, "the rest": 3}, "shares_of_the_lowest_empty_state_percent": {"O 2p": 1, "the rest": 99}, "other_spins_edge_below_the_valence_band_top_eV": 1.13, "other_spins_edge_above_the_conduction_band_bottom_eV": 0.03, "top_and_bottom_have_opposite_spins": true}, "structure": {"cell": {"a": 8.403, "c": 8.424}, "sites": [["Mg", "1a", 0, 0, 0], ["Mg", "1b", 0, 0, 0.5], ["Mg", "2e", 0, 0.5, 0.5], ["Mg", "2f", 0, 0.5, 0], ["Mg", "4j", 0.2511, 0.2511, 0], ["Mg", "4k", 0.25, 0.25, 0.5], ["Mg", "8s", 0.2504, 0, 0.2491], ["Mg", "8t", 0.2518, 0.5, 0.2467], ["Fe", "1c", 0.5, 0.5, 0], ["Al", "1d", 0.5, 0.5, 0.5], ["O", "2g", 0, 0, 0.2515], ["O", "2h", 0.5, 0.5, 0.2802], ["O", "4i", 0, 0.5, 0.2542], ["O", "4l", 0.2488, 0, 0], ["O", "4m", 0.2515, 0, 0.5], ["O", "4n", 0.2391, 0.5, 0], ["O", "4o", 0.2611, 0.5, 0.5], ["O", "8r", 0.2505, 0.2505, 0.2504]], "relaxed_in": "r²SCAN+U (U = 2.5 eV on Fe)", "starting_structure": "a calculated one from the Materials Project"}, "ground_state": {"method": "r²SCAN+U", "program": "our DFT code", "energy_above_hull_meV_per_atom": 40, "magnetic_order": "ferromagnetic", "kind_of_order_is_decided_in_this_method": false}, "notes_on_the_results": {"notes": ["The rest of the states lies in shells that aren't named, such as most elements' outer s, or in no orbital, as between the atoms. At the conduction-band bottom it is so large that the named shells are a poor description. Most metals' empty p shells aren't projected on, so their neighbours' counts and shares take in part of that weight.", "The remaining notes are on the crystal's structure and ground state.", "The lowest calculated mixture of competing phases rests on the fitted energy of Fe, with which that metal's compounds are usually off by 0.1 eV for each of its atoms, and seldom by over 0.3. Alloys and other metal-rich compounds of Fe are left out in r²SCAN+U, and one of them might lower the mixture.", "The magnetic order is undecided, since the lowest states are too close to rank with confidence. The spins lie 8.4 Å or more apart and hardly couple, so they would be paramagnetic at all but the lowest temperatures.", "The electrons with a U may settle in several states, and this is the lowest that a search found in this cell."]}, "run_times": {"this_property": ["Our DFT code, r²SCAN+U single point with density of states (64 atoms, 3×3×3 k-mesh, 7×7×7 k-mesh for the density of states, spin-polarised): 5.3 min on 16 vCPUs (AMD EPYC)."]}}